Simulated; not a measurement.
{"formula": "LiAlSi2O6", "space_group": "C2/c", "property": "point defect", "of": {"defect": "Nd on Li's site"}, "method": {"name": "r²SCAN supercell at one k-point, searched from several starting structures in PBEsol, corrected for its size, and set against HSE06's band edges, with the 4f electrons of Nd held in the core, as many as Nd³⁺ has", "program": "VASP 6.6.1, with our DFT code for the band edges and the permittivity, and pydefect 0.10.1 for the correction", "known_error": "This sort of defect wasn't checked systematically, but donors' levels deeper than 0.1 eV were 0.4 eV from measured ones on average, and anion vacancies' 0.6 eV; any level at which the 4f shell of Nd gains or loses an electron is missing, and so is any charge that needs one; formation energies were 0.5 eV off for Schottky and Frenkel pairs, nearly all in halides, and a like calculation of neutral oxygen vacancies was 0.8 eV off."}, "notes": ["Charges from +2 to −4 were calculated, in a supercell of 80 atoms whose images lie 9.5 Å apart. There, at one mean-value k-point, away from Γ, VASP relaxed 27 defect structures with PBEsol, and then, with r²SCAN, the best at each charge that the defect held. A relaxation stops, often at its first step in the second functional, once it is predicted to gain under 4 meV more in the first or 8 meV in the second, and that gain is counted. One that runs out of steps may have up to 50 meV left. The size correction (after Kumagai and Oba) uses a static permittivity of 7.0 to 13.4 by axis.", "Only the nearest neighbours are listed, so longer bonds may be left out.", "The remaining notes are on the crystal's structure and ground state.", "The gap in r²SCAN is typically 20 to 30% too narrow, by our tests."], "caution": "Some of these results are doubtful; see the notes after them.", "values": {"stable_charges": null, "transition_levels": null, "formation_energy_with_fermi_level_at_valence_band_top_eV": null, "formation_energy_with_fermi_level_in_mid_gap_eV": null}, "structure": {"cell": {"a": 9.495, "b": 8.388, "c": 5.221, "beta": 110.42}, "sites": [["Li", "4e", 0, 0.2284, 0.25], ["Al", "4e", 0, 0.5929, 0.25], ["Si", "8f", 0.2061, 0.0937, 0.7416], ["O", "8f", 0.1095, 0.4171, 0.1416], ["O", "8f", 0.1348, 0.2673, 0.6997], ["O", "8f", 0.1441, 0.0158, 0.4367]], "relaxed_in": "r²SCAN", "starting_structure": "a measured one from the Crystallography Open Database"}, "ground_state": {"method": "r²SCAN", "program": "our DFT code", "energy_above_hull_meV_per_atom": 7, "magnetic_order": "none"}, "notes_on_the_results": {"notes": ["The band edges are HSE06's, by our DFT code, 7.5 eV apart. Aligned by the mean electrostatic potential, HSE06's valence-band top lies 0.88 eV below r²SCAN's, and its conduction-band bottom 0.20 eV above r²SCAN's, whose gap is 6.46 eV with the supercell's settings. Unless it is said below, a deep level stays put while those edges move, so its depth changes by that edge's shift.", "The defect's levels aren't settled, since at a charge of −4 the whole cell rearranged. Started from the same rearrangement, the perfect supercell gains nothing that matters in PBEsol, so the rearrangement is the defect's own, and reaches too far for this cell.", "The study goes on without counting those runs of the defect, so none of the numbers below is settled. As the Fermi level rises through the gap, the defect's charge goes from +2 to 0, then −1, then −2, then −3, then −4. (+2/0) lies 5.89 eV above the valence-band top and 1.65 eV below the conduction-band bottom. It takes more than one electron at once (negative U), and there the charge +1 lies 0.19 eV higher. (0/−1) lies 6.76 eV above the valence-band top and 0.79 eV below the conduction-band bottom. (−1/−2) lies 6.84 eV above the valence-band top and 0.70 eV below the conduction-band bottom. (−2/−3) lies 7.17 eV above the valence-band top and 0.37 eV below the conduction-band bottom. (−3/−4) lies 7.19 eV above the valence-band top and 0.35 eV below the conduction-band bottom.", "At a charge of +2, it has 8 O at 2.31 to 2.72 Å, where Li had 6 O at 2.08 to 2.27 Å, and lies 0.3 Å off the site. At a charge of 0, it has 7 O at 2.27 to 2.71 Å, where Li had 6 O at 2.08 to 2.27 Å, and lies 0.3 Å off the site, and one O atom has moved 0.8 Å away from the defect's site. At a charge of −1, with one unpaired electron and 43% of the atoms' spin on one Nd, it has 7 O at 2.27 to 2.67 Å, where Li had 6 O at 2.08 to 2.27 Å, and lies 0.3 Å off the site, and one O atom has moved 0.8 Å away from the defect's site. At a charge of −2, it has 6 O at 2.34 to 2.63 Å and 2 Si at 2.70 to 2.84 Å, where Li had 6 O at 2.08 to 2.27 Å and 1 Si at 2.86 Å (of which 1 O is now 3.47 Å away), and lies 0.4 Å off the site, and 2 O atoms have moved 0.9 to 1.1 Å away from the defect's site. At a charge of −3, with one unpaired electron and 49% of the atoms' spin on one Nd, it has 6 O at 2.36 to 2.64 Å and 2 Si at 2.67 to 2.81 Å, where Li had 6 O at 2.08 to 2.27 Å and 1 Si at 2.86 Å (of which 1 O is now 3.43 Å away), and lies 0.5 Å off the site, and 2 O atoms have moved 0.9 to 1.1 Å away from the defect's site.", "Formation energy, not settled: 1.03 eV with the Fermi level in mid-gap (−6.52 eV at the valence-band top and 3.06 eV at the conduction-band bottom), under the conditions of growth that favour the defect most, with chemical potentials, counted from the elements at 0 K, of −3.09 eV for Nd and −1.67 eV for Li, in equilibrium with elemental Si, solid SiO₂ from the Materials Project, solid LiAlSiO₄ from the Materials Project, solid Al₂SiO₅ from the Materials Project and solid Nd₂Si₂O₇ from the Materials Project. Where the energy is below zero, the defect would form until it had moved the Fermi level. These energies put the crystal 7 meV per atom above its competing phases of other formulas, which is within the functional's error, so it is taken as level with them, which narrows the chemical potentials' range or fixes them.", "At a charge of 0 the defect can capture a hole from the valence-band top, which frees 5.70 eV. Its luminescence isn't settled, since its levels aren't, so these numbers are only for information. The atoms then move, by 3.8 amu^½ Å in mass-weighted distance, and give 1.94 eV to phonons, so the emission peaks at 3.77 eV. Of that relaxation, 0.47 eV is the correction for the cell's size, mostly for the ions' polarisation beyond it. The motion and its forces are only those within the cell. By the forces that set off that motion, the phonons' mean energy is 65 meV, and so the Huang–Rhys factor is 30. That makes the band 0.84 eV wide at half its height in the cold, and 0.91 eV at 300 K. The two states' parabolas cross 1.8 eV up, which is the classical barrier to capture without light. Any error in HSE06's gap passes into these energies. This capture is at the level (+1/0), 5.70 eV above the valence-band top and 1.84 eV below the conduction-band bottom. That isn't among the levels above, since the state at a charge of +1 misses being stable by 0.19 eV where it comes nearest. In that state, with one unpaired electron and 52% of the atoms' spin on one Nd, it has 7 O at 2.35 to 2.70 Å, where Li had 6 O at 2.08 to 2.27 Å.", "At a charge of −4 at least one starting structure didn't settle, or rearranged the whole cell, and is left out. The 4f electrons of Nd are held in the core, so any band edge, level or trapping that they would bring is left out.", "These further numbers aren't settled. Another state at a charge of −4 isn't counted, since the whole cell rearranged. If it is counted, then by r²SCAN's own states, at +2, +1, 0, −1, −2, −3 and −4, (−2/−4) lies 0.49 eV below the conduction-band bottom."]}, "run_times": {"this_property": ["Our DFT code, r²SCAN single point (20 atoms, 48 k-points): 7 s on 4 vCPUs (AMD EPYC).", "Our DFT code, HSE06 single point with band energies (20 atoms, 30 k-points, bands at 1 k-point): 32 s on 16 vCPUs (AMD EPYC).", "Our DFT code, r²SCAN single point with band energies (20 atoms, 96 k-points, bands at 4 k-points): 13 s on 4 vCPUs (AMD EPYC).", "Our DFT code, r²SCAN DFPT Γ-point phonons, permittivity and Born charges with their ground state (20 atoms, 48 k-points, further k-points of its own for the field's response): 26 s on 16 vCPUs (AMD EPYC).", "pydefect, finite-size charge corrections, 31 runs: 2 to 3 s each on 4 vCPUs (AMD EPYC), summing to 64 s.", "Its runs, timed or not, include those on the perfect crystal, and any on an element, but not those behind its hull of competing phases."]}}